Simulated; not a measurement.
{"what": "Modifying a surface, as before an etch: O replaced by 2 Cl, on bare rutile SnO₂(110)", "coverage": "9 exchanges in the cell, which is 7.0 per nm², or 3/2 for each (1×1) cell of the unreconstructed face", "series": "The coverage changes, through 1, 2, 3, 4, 6 and 9 in the cell.", "method": "Plane-wave PAW DFT in our DFT code, with a smooth cutoff centred on 570 eV, a Γ-centred 2×2 mesh, a dipole correction, and Gaussian smearing of 0.02 eV, extrapolated to zero. Slabs and gases were relaxed in r²SCAN+rVV10. RPBE, rev-vdW-DF2 and HSE06 are single points on the r²SCAN+rVV10 structures and lattice, and of those only rev-vdW-DF2 has dispersion. The cell keeps the untreated lattice, so a modified layer can be strained. Energies have no zero-point, thermal or spin–orbit terms, and none is a barrier. Each slab's energy had a search for lower electronic states, spin-polarised ones included (a lighter one in HSE06). Each gas is the lowest of a few shapes, in each functional's own lowest spin, which needn't be the measured ground state.", "starting_surface": "Sn₄₈O₉₆, over 128.8 Å². The slab was cut from the bulk crystal, with 4 trilayers, of which the lowest 2 are held. Its back is bare and relaxed. Binding on this face changes with the number of layers. On the bare slab, split water is bound about 0.1 eV (6%) more weakly than with five or six.", "search": "Basin hopping with short anneals, on the learned potentials PET-MAD-XS and PET-MAD-S (1.6), which have no spin, tried 25,163 structures, with the added atoms on the surface, in its bonds and beneath it. From the lowest, 400 more were tried on another learned potential. In at least one round the lowest there didn't count, as part of its layer had come off or stood too high. The lowest structures with other added elements were also tried here, first on a learned potential. The surface's own atoms could move, but none was added or lost beyond the exchange, which fixes only the net composition. A structure didn't count if a molecule had come off, if two like added atoms had bonded, if one lay among the held atoms, or if it stood over 6 Å above the starting top. DFT calculated 20 of them and relaxed 1, with PET-MAD-S choosing the optimiser's steps. The lowest in this cell needn't be the real surface's form, nor one that it can reach.", "known_errors": "This surface's values haven't been checked against measurements. On elemental metals, r²SCAN+rVV10 overbound 14 measured adatoms by a mean 12% of their bonds (0.41 eV), and RPBE erred by 5%. Against nine measured enthalpies of reactions among main-group gases, the bare electronic energies were off by a mean 2% (0.16 eV) in r²SCAN+rVV10, 8% in RPBE, 5% in rev-vdW-DF2 and 2% in HSE06. Against four of tungsten's fluorides, which also lack spin–orbit coupling, r²SCAN+rVV10 overbound by a mean 7% (0.9 eV). Removal energies haven't been checked against measurements, and aren't etch rates. They can jump by several eV between coverages, with how well the hole heals. Of about 1,600 whose remaining atoms another calculation also reached, a fifth were over 10% lower with the rest in its lowest known form. RPBE's removal energies can be far below the others'. In one test each on Si, TiN and HfO₂, relaxing the slabs in RPBE at its own volume raised them by 1, 5 and 19% (up to 0.65 eV), which closed under a fifth of that difference. A second search, twice as hard and from another seed, ended over 0.05 eV a cell above or below the first in 3 of 78 plain overlayers, and in 33 of 76 rebuilt layers. Those 33 differed by a median 3% of the mean reaction energy (0.04 eV), and four by over 10%. On the same structures and one k-point, VASP differed from our DFT code by a mean 0.7% in both 173 reaction energies (0.01 eV) and 100 removal energies (0.03 eV). Lower structures can still have been missed. A rebuilt layer's shift of levels depends on the structure that its search ended in, which all the methods share. In 76 such layers a second search moved it by a mean 22% (0.24 eV) in r²SCAN+rVV10, and by up to 2 eV, with a change of sign. It moved 78 plain overlayers' shifts by a mean 4%, and seven of those by 0.05 to 0.5 eV.", "lowest_structure_in_r²SCAN+rVV10": "Back bonds broken in the cell, besides those of the atoms that were exchanged: 1. Added atoms that lie beneath a neighbour: 3. Atoms other than H, N, O, S and halogens that lie over 1.2 Å from the starting places that they best match: 1 Sn (up to 5.6 Å; 1 lifted by over 1.5 Å, and at most 4.3).", "reaction_energies_eV (negative is downhill)": [{"reaction": "O(surface) + 2 HCl(g) → 2 Cl(surface) + H₂O(g)", "mean_from_the_starting_surface": {"r²SCAN+rVV10": -0.96, "RPBE": -0.21, "rev-vdW-DF2": -0.83, "HSE06": -0.7}, "methods_on_its_sign": "they agree", "mean_from_6_to_9_in_the_cell": {"r²SCAN+rVV10": 0.67, "RPBE": 0.81, "rev-vdW-DF2": 0.5, "HSE06": 0.74}}, {"reaction": "O(surface) + Cl₂(g) → 2 Cl(surface) + 1/2 O₂(g)", "mean_from_the_starting_surface": {"r²SCAN+rVV10": -0.39, "RPBE": 0.34, "rev-vdW-DF2": -0.13, "HSE06": -0.04}, "methods_on_its_sign": "they disagree, though the two with dispersion agree"}], "taking_off_an_atom": {"about": "The energy to take one atom of the surface into the gas, alone or with ligands from within 5 Å. PET-MAD-S ranked up to 12 unlike atoms that have enough within that reach, mostly with only their own and the nearest others, and DFT relaxed what the easiest of those left behind. That had no further search, so each value is an upper bound on its reaction's energy in this cell. A lone atom was taken from a modified site. Bonds and moves are net changes, since a like atom can drop into the hole. Only these products were tried.", "from_this_surface": [{"leaves_as": "SnCl₄(g)", "its_unpaired_electrons_in_r²SCAN+rVV10": 0, "energy_eV": {"r²SCAN+rVV10": 0.27, "RPBE": -1.14, "rev-vdW-DF2": 0.14, "HSE06": -0.56}, "methods_on_the_sign": "they disagree, though the two with dispersion agree", "bonds_cut": {"Sn–Cl": 2}, "its_ligands": "It had 4 of its 4 ligands already.", "atoms_tried": 2, "largest_move_of_the_rest_Å": 0.45}]}, "the_modified_layer": {"about": "All in r²SCAN+rVV10, as means over each group. For the surface's own atoms, two numbers are the values before and after the modification. Bonds are judged by distance. A back bond joins two of the starting surface's atoms, other than H and terminal groups, and counts as broken once it's 25% longer or another atom has gone into it. ICOHP (more negative for a stronger covalent bond, and not a bond energy) and the bond order ICOBI come from our DFT code's own, still provisional projection, and compare only between bonds of the same elements. Bader's charges are left out where their basins are in doubt. Löwdin's depend on the projection, and show only trends.", "added_atoms": [{"atoms": "9 Cl, bonded to 1 Sn", "height_over_those_Å": 1.77, "Bader_charge_e": -0.54, "Löwdin_charge_e": -0.3, "Cl–Sn": {"length_Å": 2.333, "range_Å": [2.3, 2.36], "ICOHP_eV": -5.64, "ICOBI": 0.78}}, {"atoms": "6 Cl, bonded to 2 Sn", "height_over_those_Å": 1.36, "Bader_charge_e": -0.54, "Löwdin_charge_e": -0.13, "Cl–Sn": {"length_Å": 2.447, "range_Å": [2.37, 2.59], "ICOHP_eV": -3.95, "ICOBI": 0.49}}, {"atoms": "3 Cl, bonded to 2 Sn, with at least one of those over 0.6 Å above it", "height_over_those_Å": 0.38, "Bader_charge_e": -0.58, "Löwdin_charge_e": -0.22, "Cl–Sn": {"length_Å": 2.522, "range_Å": [2.31, 2.76], "ICOHP_eV": -3.63, "ICOBI": 0.46}}], "lowest_and_highest_added_atom_over_the_starting_top_Å": [-2.51, 4.63], "mean_distance_to_the_nearest_like_added_atom_Å": {"Cl": 3.07}, "the_surface's_atoms": [{"atoms": "3 Sn, bonded to 1 Cl of the added atoms", "rise_Å": 0.09, "Bader_charge_e": [2.56, 2.54], "change_of_Löwdin_charge_e": -0.13, "back_bonds_an_atom": {"before": 5.3, "kept": 5.0, "lost_in_the_exchange": 0.3}, "kept_back_bonds": {"to": "O", "length_Å": [2.048, 2.063], "ICOHP_eV": [-4.85, -4.55], "ICOBI": [0.538, 0.47]}}, {"atoms": "8 Sn, bonded to 2 Cl of the added atoms", "rise_Å": -0.03, "Bader_charge_e": [2.55, 2.48], "change_of_Löwdin_charge_e": -0.2, "back_bonds_an_atom": {"before": 5.5, "kept": 4.0, "lost_in_the_exchange": 1.5}, "kept_back_bonds": {"to": "O", "length_Å": [2.084, 2.045], "ICOHP_eV": [-4.45, -4.78], "ICOBI": [0.488, 0.506]}}, {"atoms": "1 Sn, bonded to 3 Cl of the added atoms", "rise_Å": 0.18, "Bader_charge_e": [2.57, 2.39], "change_of_Löwdin_charge_e": -0.29, "back_bonds_an_atom": {"before": 6.0, "kept": 3.0, "lost_in_the_exchange": 3.0}, "kept_back_bonds": {"to": "O", "length_Å": [2.128, 2.094], "ICOHP_eV": [-3.92, -4.3], "ICOBI": [0.4, 0.472]}}, {"atoms": "1 lifted Sn, bonded to 5 Cl of the added atoms", "rise_Å": 4.26, "Bader_charge_e": [2.57, 2.08], "change_of_Löwdin_charge_e": -0.5, "back_bonds_an_atom": {"before": 6.0, "kept": 0.0, "broken": 1.0, "lost_in_the_exchange": 5.0}}], "broken_back_bonds_in_the_cell": 1}, "levels_eV": {"about": "The edges are the highest filled and lowest empty levels on the mesh, from the vacuum over the top face. The whole slab's are often states of its untreated back, so the upper half's take only levels with a third or more of their weight above about the starting slab's middle, and can jump by 1 eV or more as a level crosses that share. They are a thin slab's, which may be surface states, and aren't the bulk's ionisation energy or electron affinity.", "edges": {"r²SCAN+rVV10": {"before": {"whole_slab": [-7.85, -6.41], "upper_half": [-7.85, -6.41]}, "after": {"whole_slab": [-7.17, -6.97], "upper_half": [-7.17, -6.19]}}, "HSE06": {"before": {"whole_slab": [-8.66, -6.23], "upper_half": [-8.66, -6.23]}, "after": {"whole_slab": [-7.78, -6.76], "upper_half": [-7.78, -5.96]}}}, "rise_of_the_vacuum_level_over_the_held_atoms'_potential": {"r²SCAN+rVV10": 0.68, "RPBE": 0.65, "rev-vdW-DF2": 0.39, "HSE06": 0.66}}, "other_structures": {"others_that_r²SCAN+rVV10_relaxed_to_within_0.01_to_0.2_eV_a_cell": 0}, "structure": {"about": "Relaxed in r²SCAN+rVV10, in Cartesian Å, and without its 78 deepest atoms.", "cell": [[11.709, 0.0, 0.0], [4.018, 10.997, 0.0], [0.0, 0.0, 32.0]], "added": ["Cl 12.74 4.63 19.51", "Cl 9.34 4.53 18.52", "Cl 11.80 1.36 18.51", "Cl 12.70 4.47 16.19", "Cl 9.88 2.38 16.00", "Cl 5.83 8.35 15.89", "Cl 8.48 10.19 15.87", "Cl 3.38 6.35 15.87", "Cl 7.17 0.86 15.85", "Cl 10.64 7.49 15.78", "Cl 7.68 5.40 15.59", "Cl 13.30 9.25 15.50", "Cl 5.24 3.60 15.33", "Cl 2.64 1.82 15.31", "Cl 4.10 10.97 15.28", "Cl 10.22 4.89 14.21", "Cl 8.17 7.77 13.61", "Cl 10.49 6.94 12.37"], "others": ["Sn 11.35 3.56 17.98", "Sn 11.80 8.25 13.89", "O 12.99 6.53 13.61", "Sn 5.84 8.28 13.54", "Sn 8.57 10.15 13.54", "Sn 6.76 4.70 13.53", "Sn 3.36 6.38 13.53", "Sn 7.17 0.89 13.51", "Sn 9.79 2.62 13.50", "O 7.77 2.86 13.47", "Sn 4.03 2.78 13.46", "Sn 1.36 0.91 13.45", "O 11.87 2.59 13.44", "Sn 14.41 10.04 13.44", "Sn 12.50 4.55 13.44", "O 10.64 9.88 13.44", "O 2.79 4.38 13.42", "O 9.24 0.68 13.39", "O 5.40 6.26 13.38", "O 3.82 8.39 13.35", "O 6.51 10.24 13.33", "O 5.13 1.09 13.32", "O 13.03 9.06 12.37", "O 5.34 3.72 12.28", "O 2.65 1.88 12.25", "O 11.71 0.02 12.25", "O 7.98 5.35 12.18", "O 8.58 10.06 11.43", "O 9.81 2.76 11.43", "O 5.93 8.26 11.43", "O 3.29 6.40 11.43", "O 7.18 0.90 11.42", "O 12.38 4.59 11.41", "Sn 13.09 9.14 10.26", "Sn 7.88 5.48 10.24", "O 9.65 0.12 10.23", "O 3.44 9.01 10.22", "Sn 5.27 3.67 10.22", "Sn 2.63 1.84 10.20", "O 3.20 3.81 10.19", "Sn 4.02 10.99 10.19", "O 4.68 1.69 10.19", "O 12.28 1.98 10.19", "O 6.07 10.86 10.19", "O 11.05 9.30 10.17", "O 5.81 5.64 10.13", "O 8.43 7.48 10.12", "Sn 4.64 7.32 10.11", "O 12.54 7.18 10.11", "Sn 7.25 9.16 10.10", "Sn 9.87 11.00 10.10", "Sn 10.47 7.34 10.10", "Sn 8.47 1.82 10.09", "O 7.30 3.48 10.08", "Sn 2.02 5.50 10.07", "Sn 11.09 3.66 10.05", "O 9.94 5.34 10.02"]}, "run_times": ["r²SCAN+rVV10 relaxation of the starting surface in our DFT code, with other functionals' single points (144 atoms): 1,096 s on 16 vCPUs (AMD EPYC).", "r²SCAN+rVV10 relaxations of a gas in our DFT code, with other functionals' single points, 5 runs (2 to 5 atoms): 63 to 800 s each on 8 vCPUs (AMD EPYC).", "relaxations with the treatment undone, on the learned potential PET-MAD-S (1.6): 109 s on 16 vCPUs (Intel Xeon).", "HSE06 single points in our DFT code, from r²SCAN+rVV10's states, 2 runs (144 to 148 atoms): 2,772 to 6,814 s each on 32 vCPUs (AMD EPYC 9755, Intel Xeon).", "basin hopping on the learned potentials PET-MAD-XS and PET-MAD-S (1.6), 2 runs (153 atoms): 7,599 to 9,305 s each on 16 vCPUs (AMD EPYC).", "random changes to structures, with no calculation, 2 runs: 12 to 16 s each on 4 vCPUs (AMD EPYC).", "relaxations with a learned potential, and not DFT, 3 runs (153 atoms): 2 to 35 s each on one shared H100.", "r²SCAN+rVV10 relaxations of a coverage's candidates in our DFT code, with other functionals' single points (153 atoms): 3,049 s on 16 vCPUs (AMD EPYC).", "r²SCAN+rVV10 relaxations of the surfaces that products leave behind, in our DFT code, with other functionals' single points (148 atoms): 1,438 s on 16 vCPUs (AMD EPYC)."]}